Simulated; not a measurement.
{"formula": "BiMgRuO6", "space_group": "P-31c", "property": "effective masses", "method": {"name": "r²SCAN without spin–orbit coupling or phonons, as the bare bands' conductivity masses, averaged over each edge's carriers at 300 K", "program": "The DFT code and BoltzTraP2 26.3.1", "known_error": "We have no test on magnets, whose masses depend strongly on the functional."}, "notes": ["A carrier's mass is the harmonic mean over directions.", "The distance to the next band is the least at one k-point, among the states within 0.1 eV of the edge.", "The masses are averaged over magnetic domains.", "Spin–orbit coupling on its heavy atoms can change the masses markedly.", "The moments are held in their order, which a real crystal may have lost at 300 K. Another order, even of nearly the same energy, can halve or double a heavy mass.", "The remaining notes are on the crystal's structure and ground state.", "The magnetic orders were compared without spin–orbit coupling, which is strong on Ru, and can change which is lowest.", "r²SCAN can choose the wrong magnetic order, or give one to a crystal that really has none."], "caution": "Some of these results are doubtful; see the notes after them.", "values": {"electron_mass_mₑ": 1.7, "electron_masses_by_direction_mₑ": {"in the ab plane": 1.2, "along c": 11}, "electron_density_of_states_mass_mₑ": 3.0, "effective_density_of_conduction_states_at_300_K_per_cm3": 1.3e+20, "distance_to_the_next_conduction_band_of_its_spin_eV": 0.0, "hole_mass_mₑ": 2.4, "hole_masses_by_direction_mₑ": {"in the ab plane": 1.8, "along c": 5.9}, "hole_density_of_states_mass_mₑ": 3.2, "effective_density_of_valence_states_at_300_K_per_cm3": 1.4e+20, "distance_to_the_next_valence_band_of_its_spin_eV": 0.0}, "structure": {"cell": {"a": 5.284, "c": 8.852}, "sites": [["Bi", "2c", "1/3", "2/3", 0.25], ["Mg", "2b", 0, 0, 0], ["Ru", "2d", "2/3", "1/3", 0.25], ["O", "12i", 0.0273, 0.3596, 0.629]], "relaxed_in": "r²SCAN", "starting_structure": "a calculated one from the Alexandria database"}, "ground_state": {"method": "r²SCAN", "program": "dft", "energy_above_hull_meV_per_atom": 80, "magnetic_order": "antiferromagnetic", "kind_of_order_is_decided_in_this_method": false}, "notes_on_the_results": {"notes": ["The gap of these bands, 0.57 eV, is well under HSE06's, 1.81, but HSE06 can overstate the gaps of such compounds, so either may be the nearer.", "The real crystal may be a metal, without these band edges.", "The magnetic cell is twice as large as the crystal's primitive cell. That folds the bands, so the next band can be the same one, brought from another wavevector.", "The remaining notes are on the crystal's structure and ground state.", "The magnetic order is undecided, since the states that were compared may fill their orbitals differently.", "The ground state's band edges weren't searched for again with spin–orbit coupling, so its gap with that may be too wide.", "Without a U, the gap in r²SCAN of a compound with moments on an open d shell can be several times too narrow."]}, "run_times": {"this_property": ["r²SCAN single point with band energies, 5 runs (36 atoms, 96 k-points, spin-polarised): from 45 s (bands at 46 k-points) to 2.9 min (bands at 320 k-points) on 16 vCPUs, summing to 8.8 min.", "BoltzTraP2, band interpolation and Boltzmann transport (36 atoms, 16 bands, 539 irreducible k-points): 6 s on 4 vCPUs (Intel Xeon).", "Together these used 2.4 vCPU-hours."]}}